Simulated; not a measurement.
{"formula": "Pb5SnSe6", "space_group": "C2/m", "property": "electric field gradients and quadrupole couplings", "method": {"name": "r²SCAN+rVV10", "program": "dft", "known_error": "In our tests on 74 crystals, 83 quadrupole couplings of various elements lay typically 10% from the measured ones, and within 25% four times in five, though small ones can be far off."}, "notes": ["The gradients are for atoms at rest. Vzz is the tensor's principal value of largest size. A site's number counts its element's sites in the structure's order.", "Spin–orbit coupling is left out, which can move the gradients at and beside Pb and Sn. In our tests it moved some heavy elements' by next to nothing, and Bi's in Bi₂Se₃ by over half.", "We haven't compared a gradient at Pb1, Pb2 and Pb3 with measurement, so the known error doesn't cover it.", "The remaining notes are on the crystal's structure and ground state.", "The ground state's two gaps alone don't show whether spin–orbit coupling has inverted the bands.", "Without spin–orbit coupling, the gap in r²SCAN+rVV10 of a compound of Pb, Bi or Po can be far wider than the real one, as it is in PbTe and Bi₂Te₃.", "With spin–orbit coupling a gap in r²SCAN+rVV10 is usually too narrow, unless the bands are inverted, so it needn't be nearer the real one than the gap without."], "structure": {"cell": {"a": 7.492, "b": 12.977, "c": 7.49, "beta": 109.47}, "sites": [["Pb", "2a", 0, 0, 0], ["Pb", "4g", 0, 0.3321, 0], ["Pb", "4h", 0, 0.1663, 0.5], ["Sn", "2d", 0, 0.5, 0.5], ["Se", "4i", 0.2545, 0, 0.7486], ["Se", "8j", 0.2464, 0.3357, 0.7467]], "relaxed_in": "r²SCAN+rVV10", "starting_structure": "a calculated one from the Alexandria database"}, "values": {"sites": {"Pb1": {"Vzz_1e21_V_per_m2": 0.56, "asymmetry": 0.14, "Vzz_axis": "along b"}, "Pb2": {"Vzz_1e21_V_per_m2": 0.33, "asymmetry": 0.48, "Vzz_axis": "at 40° to its shortest bond (to Se)"}, "Pb3": {"Vzz_1e21_V_per_m2": 0.45, "asymmetry": 0.27, "Vzz_axis": "at 51° to its shortest bond (to Se)"}, "Sn": {"Vzz_1e21_V_per_m2": 0.163, "asymmetry": 0.11}, "Se1": {"Vzz_1e21_V_per_m2": 1.44, "asymmetry": 0.24}, "Se2": {"Vzz_1e21_V_per_m2": 1.55, "asymmetry": 0.18}}}, "ground_state": {"method": "r²SCAN+rVV10", "program": "dft", "energy_above_hull_meV_per_atom": 10, "magnetic_order": "none"}, "notes_on_the_results": {"notes": ["By Löwdin's projections, Pb1's p orbital along the axis of Vzz holds 0.54 electrons, and the two across it 0.54 each on average; Pb2's p orbital along the axis of Vzz holds 0.54 electrons, and the two across it 0.54 each on average; Pb3's p orbital along the axis of Vzz holds 0.54 electrons, and the two across it 0.54 each on average. These counts move charge from anions to cations, so they compare only between sites with like neighbours, and to about 0.03 electron. In our tests an imbalance of under 0.2 electron followed the gradient poorly."]}, "run_times": {"this_property": ["r²SCAN+rVV10 single point with electric field gradients (12 atoms, 5×5×5 k-mesh): 13 s on 16 vCPUs (Intel Xeon).", "r²SCAN+rVV10 single point (12 atoms, 5×5×5 k-mesh): 8 s on 16 vCPUs (AMD EPYC).", "Together these used 5.6 vCPU-minutes."]}}